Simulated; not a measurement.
{"material": "amorphous Tm₂O₃ on monolayer WSe₂", "family": "amorphous insulators on monolayer channels", "design": {"channel": "WSe2", "host": "Tm", "guest": null, "share": 0.4, "nitrogen": 0}, "what": "one periodic stack of amorphous Tm₂O₃ and monolayer WSe₂, with two interfaces", "formula": "Tm46W12H8O73Se24", "method": "A stack is periodic, with one perfect trigonal prismatic sheet of 12 formula units between the two faces of a film of the insulator. The film was melted and quenched alone by the learned potential PET-MAD, with every mass set to 25 u, and four hydrogens on each face, which extra anions balance (two H₂O in an oxide). Restraints kept it within 21 Å, the anions apart, and each hydrogen on an anion near its face. That potential, with D3's dispersion, laid the sheet on the film and set the stack's height. Then r²SCAN+rVV10 relaxed its atoms for up to about eight steps at Γ, and r²SCAN at one other k-point lined up the sheet and the film's middle by the potentials at their atoms. The insulator's edges are medians over 6 cells of the glass alone, which PET-MAD quenched and r²SCAN relaxed. They are from PBE0 with 1/ε∞ of exact exchange, in one snapshot of PET-MAD's zero-point and 300 K vibrations. The sheet is cut from the 2H crystal, as r²SCAN+rVV10 relaxes that. Its edges are the free sheet's in HSE06, each moved as spin–orbit coupling moves r²SCAN's. The code is our DFT code, but for the crystal, the spin–orbit shifts and the glass's ε∞, which are VASP's.", "check_against_measurements": {"summary": "This method failed its check, against 20 barriers for holes by photoemission on MoS₂ and WS₂ of one or more layers. A change of insulator was 1.31 eV off (root mean square), where 0.5 was allowed and predicting no change gives 1.28. The values were 1.0 eV off, and the worst, one each of TiO₂ and ZnO, 2.5 eV. Three changes of channel on silica were 0.95 eV off, against 0.57. Six conduction edges by internal photoemission were from 0.4 eV too low to 1.4 eV too high. These figures are from before hydrogen was tethered to the anions in the melt. The channel's gap, which the barrier for electrons subtracts, is unchecked, as are the density, the permittivity and the bonds.", "properties": {}}, "known_limit": "Where our DFT code holds a lanthanide's 4f shell in the core, it uses pslibrary's PAW files with an added f projector. That projector was set by agreement with VASP, so a repeat in VASP isn't wholly independent.", "caveats": ["The barriers rest on the dipoles of the film's faces, which the potential and the assumed amount of hydrogen set, and the standard errors leave that out. The potential feels no long-range field, and nothing keeps a film unpolarised. So a stack's barriers are for the film's middle, between faces whose own can differ by 2 eV. An insulator that is grown on a sheet may meet it quite differently, and its screening of the sheet's gap isn't included.", "A stack has a gap if r²SCAN gives it over 0.3 eV at its one k-point. The others are averaged in, and the mean is unsound if they are the majority.", "The learned potential treated Tm as Lu. DFT has Tm with its 4f shell in the core, so the edges leave out any 4f levels.", "By our own rule, a cell is partly crystallised if its cations' strongest Bragg peak is over half a perfect crystal's. Glassy ones have 0.15 to 0.4 of it, and some lie between.", "The hybrid's gaps of these glasses can miss those of real films by about 2 eV either way. Silica's is 9.9 eV against a measured 8.9 (Afanas'ev and Stesmans, 2000).", "The quick quench leaves defects in some films, such as molecules of water, or silicon with under four anions."], "this_stack": {"electron_barrier_ev": 2.711, "hole_barrier_ev": 1.182, "r2scan_gap_at_one_k_point_ev": 1.942}, "mean_of_all_stacks": {"electron_barrier_ev": 2.587, "hole_barrier_ev": 1.307, "percent_with_a_gap": 100.0}, "partly_crystallised": false, "strongest_bragg_peak_of_the_cations": 0.238, "closest_pair_across_without_hydrogen": {"atoms": "Se–O", "angstrom": 2.91}, "hydrogens_on_no_anion": 0, "oxygens_with_two_or_more_hydrogens": 0, "quench_ps": 15.3, "structure_from_learned_potential": {"lattice_angstrom": [[11.424, 0.0, 0.0], [-5.712, 9.894, 0.0], [0.0, 0.0, 24.506]], "sites_fractional": [["W", 0.1423, 0.6365, 0.0642], ["Se", 0.8075, 0.3018, 0.9976], ["Se", 0.8099, 0.3042, 0.1317], ["W", 0.3074, 0.9679, 0.0643], ["Se", 0.9759, 0.6368, 0.9961], ["Se", 0.9761, 0.6364, 0.1325], ["W", 0.142, 0.1352, 0.065], ["Se", 0.809, 0.8036, 0.9975], ["Se", 0.8093, 0.8007, 0.1339], ["W", 0.3091, 0.47, 0.0648], ["Se", 0.9693, 0.1316, 0.9999], ["Se", 0.9761, 0.1368, 0.1334], ["W", 0.4743, 0.8017, 0.0659], ["Se", 0.1419, 0.4685, 0.9968], ["Se", 0.1429, 0.4709, 0.1326], ["W", 0.4754, 0.3033, 0.065], ["Se", 0.1418, 0.9697, 0.9963], ["Se", 0.1421, 0.9692, 0.1326], ["W", 0.6425, 0.6378, 0.0649], ["Se", 0.3089, 0.3025, 0.9973], ["Se", 0.3085, 0.303, 0.1326], ["W", 0.8058, 0.9659, 0.0673], ["Se", 0.4758, 0.637, 0.9971], ["Se", 0.4752, 0.6353, 0.1332], ["W", 0.6412, 0.1341, 0.0658], ["Se", 0.3101, 0.8025, 0.9964], ["Se", 0.3068, 0.8022, 0.1328], ["W", 0.8098, 0.4718, 0.0644], ["Se", 0.4769, 0.1363, 0.9972], ["Se", 0.4729, 0.1345, 0.1324], ["W", 0.9758, 0.8027, 0.0647], ["Se", 0.642, 0.4706, 0.9972], ["Se", 0.6426, 0.4714, 0.1319], ["W", 0.9764, 0.3038, 0.0653], ["Se", 0.6414, 0.9667, 0.9993], ["Se", 0.6401, 0.9683, 0.1348], ["O", 0.818, 0.664, 0.6325], ["O", 0.3722, 0.2382, 0.6223], ["O", 0.0961, 0.1684, 0.6372], ["Tm", 0.289, 0.727, 0.6205], ["O", 0.7352, 0.0948, 0.6754], ["O", 0.2883, 0.1749, 0.7543], ["O", 0.2341, 0.8681, 0.5798], ["O", 0.2378, 0.5232, 0.6354], ["Tm", 0.8758, 0.0433, 0.3837], ["Tm", 0.6232, 0.221, 0.8651], ["O", 0.8488, 0.6929, 0.7616], ["Tm", 0.5755, 0.1045, 0.6308], ["O", 0.4184, 0.6882, 0.8564], ["O", 0.3533, 0.9519, 0.4261], ["O", 0.0813, 0.9272, 0.6767], ["Tm", 0.8904, 0.3591, 0.3847], ["O", 0.8089, 0.5078, 0.3848], ["Tm", 0.4734, 0.3095, 0.7012], ["O", 0.0039, 0.965, 0.3619], ["O", 0.5374, 0.3018, 0.3328], ["Tm", 0.4414, 0.608, 0.4841], ["O", 0.8948, 0.7147, 0.4741], ["Tm", 0.8706, 0.0995, 0.8716], ["O", 0.5665, 0.4674, 0.7677], ["O", 0.0899, 0.217, 0.8903], ["O", 0.7307, 0.654, 0.321], ["Tm", 0.2011, 0.0118, 0.3767], ["O", 0.7573, 0.2401, 0.5786], ["Tm", 0.84, 0.8668, 0.7942], ["O", 0.6649, 0.0686, 0.8867], ["O", 0.6698, 0.9089, 0.3366], ["O", 0.8743, 0.4082, 0.2992], ["O", 0.3077, 0.3727, 0.8411], ["O", 0.9508, 0.0751, 0.4648], ["O", 0.4874, 0.1043, 0.5511], ["Tm", 0.8484, 0.8787, 0.4982], ["O", 0.644, 0.7259, 0.5288], ["Tm", 0.2755, 0.3704, 0.611], ["O", 0.9984, 0.2514, 0.3612], ["O", 0.9092, 0.2798, 0.834], ["Tm", 0.2223, 0.7264, 0.4024], ["O", 0.0538, 0.2819, 0.7437], ["Tm", 0.7719, 0.4696, 0.7761], ["O", 0.8692, 0.394, 0.4754], ["O", 0.4654, 0.1177, 0.6935], ["Tm", 0.8942, 0.7488, 0.3808], ["O", 0.0318, 0.044, 0.8103], ["O", 0.4207, 0.452, 0.5451], ["O", 0.077, 0.3179, 0.551], ["O", 0.0147, 0.566, 0.5757], ["O", 0.2371, 0.4417, 0.4641], ["O", 0.7378, 0.4413, 0.8657], ["O", 0.5754, 0.5467, 0.4377], ["Tm", 0.1223, 0.3822, 0.8252], ["Tm", 0.0484, 0.7532, 0.7255], ["Tm", 0.8223, 0.445, 0.6178], ["Tm", 0.1081, 0.4813, 0.7028], ["O", 0.7625, 0.8793, 0.871], ["Tm", 0.9148, 0.1974, 0.6102], ["O", 0.7559, 0.0204, 0.7867], ["Tm", 0.8845, 0.8794, 0.6323], ["O", 0.6692, 0.2486, 0.7823], ["Tm", 0.04, 0.7421, 0.5378], ["Tm", 0.5913, 0.8886, 0.8423], ["Tm", 0.5864, 0.6871, 0.366], ["Tm", 0.6737, 0.625, 0.7058], ["O", 0.413, 0.1323, 0.8483], ["O", 0.2695, 0.5369, 0.7657], ["O", 0.3929, 0.7276, 0.5432], ["Tm", 0.2001, 0.3998, 0.3787], ["Tm", 0.6824, 0.1919, 0.4944], ["Tm", 0.3738, 0.9053, 0.5098], ["O", 0.1011, 0.7967, 0.3705], ["O", 0.0055, 0.9033, 0.5605], ["O", 0.0998, 0.5134, 0.3986], ["Tm", 0.2005, 0.0375, 0.6041], ["O", 0.7332, 0.1496, 0.4108], ["Tm", 0.142, 0.2234, 0.488], ["Tm", 0.0814, 0.1076, 0.7231], ["O", 0.6537, 0.7678, 0.6445], ["Tm", 0.4734, 0.1456, 0.2768], ["O", 0.4828, 0.4886, 0.6607], ["Tm", 0.3862, 0.0351, 0.7697], ["O", 0.1516, 0.5757, 0.8595], ["O", 0.6151, 0.7379, 0.7664], ["O", 0.264, 0.0769, 0.2933], ["O", 0.2478, 0.1442, 0.526], ["O", 0.5651, 0.2918, 0.4609], ["O", 0.4343, 0.7383, 0.4111], ["Tm", 0.2422, 0.1682, 0.8407], ["Tm", 0.2666, 0.7162, 0.7903], ["Tm", 0.4587, 0.2737, 0.538], ["O", 0.1937, 0.8592, 0.7854], ["O", 0.4642, 0.8923, 0.775], ["Tm", 0.6063, 0.8661, 0.5704], ["Tm", 0.545, 0.9671, 0.3932], ["Tm", 0.4454, 0.5444, 0.7995], ["O", 0.4032, 0.4873, 0.352], ["O", 0.2037, 0.7071, 0.7001], ["Tm", 0.4568, 0.3555, 0.3973], ["O", 0.675, 0.4459, 0.5562], ["O", 0.4931, 0.8896, 0.6379], ["Tm", 0.6346, 0.8978, 0.7093], ["Tm", 0.0755, 0.4834, 0.5038], ["Tm", 0.7196, 0.4663, 0.3046], ["O", 0.8629, 0.9442, 0.711], ["O", 0.2465, 0.223, 0.4094], ["O", 0.639, 0.3152, 0.2359], ["O", 0.1712, 0.7088, 0.4848], ["O", 0.4911, 0.0047, 0.3169], ["O", 0.9205, 0.353, 0.6658], ["O", 0.6958, 0.425, 0.6881], ["Tm", 0.8319, 0.219, 0.7489], ["Tm", 0.6126, 0.5794, 0.5895], ["O", 0.5874, 0.971, 0.4971], ["O", 0.8216, 0.9907, 0.5752], ["Tm", 0.741, 0.4989, 0.4672], ["O", 0.7623, 0.8267, 0.4165], ["O", 0.9789, 0.5364, 0.7542], ["H", 0.1905, 0.0767, 0.2744], ["H", 0.6951, 0.3157, 0.2065], ["H", 0.8797, 0.3557, 0.2699], ["H", 0.6394, 0.9369, 0.3049], ["H", 0.7482, 0.5029, 0.8944], ["H", 0.1372, 0.2718, 0.9213], ["H", 0.3527, 0.649, 0.8853], ["H", 0.0703, 0.5676, 0.8747]]}, "structure_after_r2scan": {"lattice_angstrom": [[11.424, 0.0, 0.0], [-5.712, 9.894, 0.0], [0.0, 0.0, 24.506]], "sites_fractional": [["W", 0.0958, 0.5838, 0.0656], ["Se", 0.7617, 0.2507, 0.9971], ["Se", 0.7652, 0.2497, 0.1317], ["W", 0.2628, 0.9167, 0.066], ["Se", 0.9297, 0.584, 0.9971], ["Se", 0.9287, 0.5833, 0.1339], ["W", 0.0958, 0.0822, 0.0651], ["Se", 0.7628, 0.7499, 0.9965], ["Se", 0.7617, 0.7491, 0.1335], ["W", 0.2629, 0.4166, 0.0653], ["Se", 0.9266, 0.08, 0.9974], ["Se", 0.9288, 0.0828, 0.1329], ["W", 0.4286, 0.7493, 0.0659], ["Se", 0.097, 0.4189, 0.9971], ["Se", 0.0958, 0.416, 0.1333], ["W", 0.4312, 0.2504, 0.066], ["Se", 0.0966, 0.9161, 0.997], ["Se", 0.0954, 0.9167, 0.1338], ["W", 0.5957, 0.5838, 0.0646], ["Se", 0.2654, 0.249, 0.9981], ["Se", 0.2625, 0.2493, 0.1335], ["W", 0.7605, 0.9145, 0.0653], ["Se", 0.4285, 0.5835, 0.9968], ["Se", 0.4293, 0.5825, 0.1336], ["W", 0.5959, 0.0815, 0.0653], ["Se", 0.2626, 0.7506, 0.9975], ["Se", 0.262, 0.7496, 0.1341], ["W", 0.7626, 0.4179, 0.0653], ["Se", 0.43, 0.0828, 0.9975], ["Se", 0.4308, 0.0835, 0.1343], ["W", 0.9291, 0.7501, 0.0654], ["Se", 0.5957, 0.4163, 0.9968], ["Se", 0.5966, 0.4196, 0.133], ["W", 0.9306, 0.2501, 0.0643], ["Se", 0.594, 0.9141, 0.9971], ["Se", 0.5956, 0.9155, 0.1341], ["O", 0.8376, 0.6802, 0.6323], ["O", 0.3871, 0.2561, 0.6222], ["O", 0.1053, 0.1849, 0.6393], ["Tm", 0.2958, 0.7371, 0.6195], ["O", 0.7458, 0.1038, 0.6753], ["O", 0.302, 0.193, 0.757], ["O", 0.2452, 0.8832, 0.5794], ["O", 0.2517, 0.536, 0.6366], ["Tm", 0.8891, 0.0607, 0.3805], ["Tm", 0.6463, 0.2343, 0.8651], ["O", 0.8632, 0.7044, 0.7625], ["Tm", 0.586, 0.1182, 0.6316], ["O", 0.4241, 0.6974, 0.8581], ["O", 0.365, 0.9662, 0.4247], ["O", 0.0964, 0.9468, 0.6771], ["Tm", 0.9035, 0.3762, 0.3845], ["O", 0.8202, 0.5228, 0.3829], ["Tm", 0.4865, 0.3255, 0.7017], ["O", 0.0202, 0.9831, 0.3598], ["O", 0.5519, 0.3188, 0.33], ["Tm", 0.4552, 0.6247, 0.4832], ["O", 0.9096, 0.733, 0.4723], ["Tm", 0.8802, 0.1085, 0.8707], ["O", 0.581, 0.4825, 0.7689], ["O", 0.094, 0.2302, 0.8948], ["O", 0.745, 0.6706, 0.3183], ["Tm", 0.2166, 0.0286, 0.374], ["O", 0.77, 0.2558, 0.5786], ["Tm", 0.8521, 0.8761, 0.7962], ["O", 0.6742, 0.0729, 0.891], ["O", 0.6807, 0.9251, 0.3346], ["O", 0.8973, 0.4322, 0.2972], ["O", 0.3157, 0.3886, 0.8461], ["O", 0.9629, 0.0907, 0.4618], ["O", 0.4996, 0.1196, 0.5511], ["Tm", 0.8609, 0.8953, 0.4969], ["O", 0.657, 0.7429, 0.5281], ["Tm", 0.2849, 0.3827, 0.6088], ["O", 0.0121, 0.2704, 0.3573], ["O", 0.9083, 0.2913, 0.8368], ["Tm", 0.2345, 0.7415, 0.4013], ["O", 0.0599, 0.293, 0.7477], ["Tm", 0.7863, 0.483, 0.7757], ["O", 0.8825, 0.4122, 0.4747], ["O", 0.4714, 0.1292, 0.6933], ["Tm", 0.9086, 0.7661, 0.379], ["O", 0.0425, 0.0599, 0.8131], ["O", 0.4371, 0.4698, 0.5446], ["O", 0.0929, 0.335, 0.5502], ["O", 0.0363, 0.583, 0.5777], ["O", 0.253, 0.4571, 0.4627], ["O", 0.7575, 0.4556, 0.867], ["O", 0.5912, 0.5663, 0.435], ["Tm", 0.126, 0.3946, 0.8277], ["Tm", 0.063, 0.7707, 0.7243], ["Tm", 0.8381, 0.4622, 0.618], ["Tm", 0.1191, 0.4924, 0.7035], ["O", 0.7727, 0.8871, 0.8735], ["Tm", 0.9282, 0.213, 0.6091], ["O", 0.7662, 0.0309, 0.7887], ["Tm", 0.8983, 0.8972, 0.6324], ["O", 0.6729, 0.2555, 0.7814], ["Tm", 0.0497, 0.7561, 0.539], ["Tm", 0.6001, 0.8945, 0.8436], ["Tm", 0.5999, 0.7042, 0.3637], ["Tm", 0.6884, 0.6415, 0.7064], ["O", 0.4307, 0.1502, 0.8519], ["O", 0.2754, 0.5462, 0.7679], ["O", 0.4041, 0.7423, 0.5422], ["Tm", 0.2152, 0.4153, 0.3766], ["Tm", 0.6959, 0.2096, 0.4944], ["Tm", 0.3846, 0.9203, 0.5091], ["O", 0.1156, 0.8133, 0.3675], ["O", 0.0202, 0.9221, 0.5598], ["O", 0.1124, 0.5267, 0.4009], ["Tm", 0.2169, 0.0535, 0.6045], ["O", 0.7501, 0.1663, 0.4102], ["Tm", 0.1545, 0.2384, 0.4856], ["Tm", 0.0928, 0.1211, 0.7248], ["O", 0.6683, 0.7835, 0.6443], ["Tm", 0.489, 0.1603, 0.2752], ["O", 0.4986, 0.5052, 0.6616], ["Tm", 0.4056, 0.0538, 0.7718], ["O", 0.1587, 0.5896, 0.8622], ["O", 0.6269, 0.7509, 0.7691], ["O", 0.2778, 0.0901, 0.2891], ["O", 0.2608, 0.1656, 0.5273], ["O", 0.5785, 0.3097, 0.46], ["O", 0.4471, 0.7531, 0.41], ["Tm", 0.2563, 0.1843, 0.8423], ["Tm", 0.2744, 0.7291, 0.7908], ["Tm", 0.4734, 0.2915, 0.5379], ["O", 0.2085, 0.877, 0.7851], ["O", 0.4752, 0.9036, 0.7762], ["Tm", 0.6182, 0.8829, 0.5699], ["Tm", 0.5595, 0.9821, 0.3946], ["Tm", 0.4532, 0.5544, 0.7998], ["O", 0.4188, 0.5038, 0.3488], ["O", 0.2156, 0.7199, 0.7005], ["Tm", 0.4729, 0.3732, 0.3956], ["O", 0.692, 0.4642, 0.5552], ["O", 0.5022, 0.9024, 0.6378], ["Tm", 0.6415, 0.9075, 0.7098], ["Tm", 0.0909, 0.5007, 0.5023], ["Tm", 0.7369, 0.484, 0.303], ["O", 0.8748, 0.9532, 0.7135], ["O", 0.2601, 0.2406, 0.4065], ["O", 0.6599, 0.3249, 0.2328], ["O", 0.1817, 0.7255, 0.4841], ["O", 0.5056, 0.0199, 0.3166], ["O", 0.929, 0.3634, 0.6672], ["O", 0.71, 0.4385, 0.6888], ["Tm", 0.8398, 0.2276, 0.7486], ["Tm", 0.6265, 0.5968, 0.5896], ["O", 0.5982, 0.9871, 0.4948], ["O", 0.8342, 0.0071, 0.5741], ["Tm", 0.754, 0.5178, 0.4663], ["O", 0.7775, 0.8442, 0.4137], ["O", 0.9964, 0.5521, 0.7566], ["H", 0.2042, 0.0931, 0.2715], ["H", 0.7369, 0.3207, 0.2197], ["H", 0.9277, 0.389, 0.2719], ["H", 0.6442, 0.9548, 0.3054], ["H", 0.7532, 0.5211, 0.8901], ["H", 0.1508, 0.2941, 0.922], ["H", 0.3514, 0.6526, 0.8841], ["H", 0.0719, 0.5791, 0.8715]]}, "definitions": "The barrier for holes is the channel's valence edge less the insulator's, and that for electrons is the insulator's conduction edge less the channel's. By our own rule, the glass's valence edge passes over one filled level for every 20 anions, which in oxides usually puts it 0.2 to 0.7 eV under the highest, and with nitrogen can put it further. Its conduction edge passes over up to as many empty levels that are spread over fewer than ten atoms.", "run_times": ["r²SCAN and HSE06 on the channel in our DFT code, 2 runs (3 to 12 atoms): 24 to 45 s each on 16 vCPUs (AMD EPYC, Intel Xeon).", "melt, quench and vibrations of the glass with PET-MAD, 6 runs (100 atoms): 1,040 to 2,305 s each on 4 vCPUs (AMD EPYC, Intel Xeon).", "r²SCAN relaxation of the glass in our DFT code, 6 runs (100 atoms): 101 to 878 s each on 16 vCPUs (AMD EPYC, Intel Xeon).", "levels of the glass in our DFT code, once with HSE06 and twice with dielectric-dependent PBE0, 6 runs (100 atoms): 205 to 472 s each on 16 vCPUs (AMD EPYC, Intel Xeon).", "melt and quench of the film with PET-MAD, 16 runs (127 atoms): 1,389 to 2,762 s each on 4 vCPUs (AMD EPYC).", "relaxation of the sheet on the film with PET-MAD and D3, 16 runs (163 atoms): 374 to 580 s each on 4 vCPUs (AMD EPYC, Intel Xeon).", "r²SCAN+rVV10 relaxation of the stack in our DFT code, 16 runs (163 atoms): 100 to 180 s each on 16 vCPUs (AMD EPYC)."]}